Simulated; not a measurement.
{"material": "amorphous Sb₂₄Se₂₈Te₂₈S₂₀", "nominal_atomic_percent": {"S": 20.0, "Sb": 24.0, "Se": 28.0, "Te": 28.0}, "how_its_cells_were_made": "A learned potential (a NEP) cooled 6 melts of about 100 atoms (starting temperature 1200 K) at 0.7 K/ps, under 0.3 GPa, and another, PET-MAD, annealed them. VASP, in r²SCAN+rVV10 without spin, then relaxed each glass's atoms and volume at 0 K. The melts were cooled under a load, which was chosen to bring six trial glasses near their measured densities. So fast a quench leaves more disorder than a real glass has, and the composition may really crystallise or unmix.", "cells": 6, "density": {"method": "The volume that VASP's r²SCAN+rVV10 gave after the learned potential's quench.", "known_error": "It was about 4% under the measured density in 32 chalcogenide glasses and films.", "g_per_cm3": 5.02}, "thermal_conductivity": {"method": "Calculated by the harmonic theory of Allen and Feldman, in r²SCAN+rVV10 without spin, by our plane-wave PAW DFT code. That relaxed each cell's atoms again at its volume, to 0.003 eV/Å, and found its force constants by perturbation theory, at 300 eV and Γ. They were interpolated to 4×4×4 wavevectors, with the long-ranged forces of the Born charges. Those forces are left out in cells 2, 3, 4, 5 and 6, where the filled and empty levels at that k-point, which may be a defect's, lie within 0.5 eV, and the levels there are smeared by 0.05 eV. A mode's diffusivity sums its couplings to the others by the heat flux, and we gave that sum's delta function a Gaussian's standard deviation of 0.33 to 0.34 meV, which is four spacings of the lower half of the modes. The modes have Bose–Einstein statistics, and the structure is frozen at every temperature. Anharmonicity, the long free paths of sound waves, any electrons' heat and a film's interfaces are left out.", "known_error": "It usually reads low, and it failed its check on changes. For about 35 chalcogenide glasses and films at room temperature, it gave a median of about 0.75 of the measured value, and 0.6 to 1.15 for eight in ten. Most bulk selenides read about 0.7, as did Ge₂Sb₂Te₅, the best-measured film, while one laboratory's films and two Te-rich glasses mostly read high. It followed the changes among bulk Ge–Ga–Se glasses, but among like tellurides it did worse than assuming none. Other temperatures are unchecked, and many such glasses soften or crystallise below 600 K.", "numerical_tests": "In tests on about ten chalcogenide cells, another k-point moved the value at 300 K by up to 4%, and the recommended 500 eV by about 1% at most. Leaving out the Born charges' forces lowered it by 2 to 6%. VASP's force constants, with our own sum, gave 7% more in one cell. Twice the atoms moved GeSe₂'s by −1 ± 3%.", "cautions": ["Some of these results are doubtful; see the notes after them."], "at_300_k_w_per_m_k": 0.147, "its_standard_error_over_the_cells": 0.002, "by_cell_at_300_k_w_per_m_k": {"1": 0.149, "2": 0.136, "3": 0.151, "4": 0.149, "5": 0.147, "6": 0.153}, "thermal_diffusivity_at_300_k_mm2_per_s": 0.115, "by_temperature_w_per_m_k": {"100 K": 0.136, "150 K": 0.143, "200 K": 0.145, "250 K": 0.147, "300 K": 0.147, "400 K": 0.148, "500 K": 0.149, "600 K": 0.149}, "notes_on_the_results": {"cautions": ["In cells 1 and 5, some interpolated modes away from Γ are imaginary, and are left out."]}}, "minimum_thermal_conductivity": {"method": "Cahill and Pohl's formula, for comparison, with the speeds of sound from Voigt's averages of VASP's r²SCAN+rVV10 elastic constants. For those a learned potential proposed how the ions follow a strain.", "known_error": "It reads high. For about 35 chalcogenides, the value at 300 K was a median 1.3 times the measured one, and 1.1 to 2.1 for eight in ten. Such cells' Young's moduli average about 14% under the measured ones, so the speeds are probably a little low.", "longitudinal_and_transverse_speeds_km_per_s": [2.3, 1.28], "at_300_k_w_per_m_k": 0.27, "at_high_temperature_w_per_m_k": 0.27}, "thermodynamics": {"method": "Our harmonic sums over the same r²SCAN+rVV10 modes of our DFT code, at constant volume.", "known_error": "They weren't checked against measurements. They leave out anharmonicity, expansion, the glass transition and the configurational entropy.", "heat_capacity_j_per_g_k": {"100 K": 0.199, "150 K": 0.229, "200 K": 0.244, "250 K": 0.251, "300 K": 0.256, "400 K": 0.26, "500 K": 0.263, "600 K": 0.264}, "vibrational_entropy_at_300_k_j_per_k_and_mole_of_atoms": 44.5, "zero_point_energy_mev_per_atom": 23.4}, "vibrations": {"method": "Our sums over the same harmonic r²SCAN+rVV10 modes and Allen–Feldman diffusivities of our DFT code, with the cells pooled. A participation ratio is 1 where all atoms share a mode's energy equally.", "known_error": "They weren't checked against measurements. In four cells of various glasses, VASP's wavenumbers agreed within about 5 cm⁻¹ (root mean square). So small a cell describes the lowest band poorly, and overstates a localised mode's participation ratio.", "columns": ["per cent of the modes", "their mean diffusivity in mm²/s", "per cent of the conductivity at 300 K", "their mean participation ratio at Γ", "per cent of the infrared intensity at Γ, by the Born charges of cell 1"], "by_wavenumber_per_cm": {"0 to 20": [3.1, 0.47, 13.2, 0.33, 0.5], "20 to 40": [10.3, 0.282, 26.3, 0.45, 1.9], "40 to 60": [13.1, 0.194, 23.0, 0.44, 2.9], "60 to 80": [12.6, 0.134, 15.2, 0.41, 5.5], "80 to 100": [10.2, 0.093, 8.4, 0.34, 4.8], "100 to 120": [7.4, 0.061, 4.0, 0.24, 6.3], "120 to 140": [6.5, 0.05, 2.9, 0.19, 8.2], "140 to 160": [5.4, 0.039, 1.8, 0.13, 11.5], "160 to 180": [5.9, 0.033, 1.7, 0.14, 8.5], "180 to 200": [5.4, 0.027, 1.2, 0.11, 10.0], "200 to 220": [5.4, 0.019, 0.9, 0.08, 6.5], "220 to 240": [2.7, 0.013, 0.3, 0.06, 2.9], "240 to 260": [1.6, 0.009, 0.1, 0.03, 3.6], "260 to 280": [2.2, 0.01, 0.2, 0.04, 5.2], "280 to 300": [2.9, 0.016, 0.4, 0.05, 10.5], "300 to 320": [2.9, 0.017, 0.4, 0.05, 6.6], "320 to 340": [2.0, 0.006, 0.1, 0.04, 4.2], "340 to 360": [0.3, 0.002, 0.0, 0.02, 0.0], "360 to 380": [0.1, 0.0, 0.0, 0.02, 0.0], "380 to 400": [0.2, 0.0, 0.0, 0.02, 0.4]}}, "run_times": ["r²SCAN+rVV10 relaxation, perturbation theory with a field and Allen–Feldman sums in our DFT code (100 atoms): 971 s on 16 vCPUs (AMD EPYC).", "r²SCAN+rVV10 relaxation, perturbation theory and Allen–Feldman sums in our DFT code, 5 runs (100 atoms): 829 to 1,554 s each on 16 vCPUs (AMD EPYC)."]}